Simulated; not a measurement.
{"formula": "Ti3PdPt2In2Al", "space_group": "Amm2", "property": "relaxed structure and formation energy", "method": {"name": "r²SCAN", "program": "dft", "known_error": "On alloys and other crystals with few anions or none in our tests, it missed measured formation enthalpies by 0.05 eV per atom and volumes by 1.5% on average. Its competing phases and elements may have used any of our builds. Put on one zero, their energies agreed within 0.13 meV per atom in nine of ten, but about one magnetic run in fifty ended in another state."}, "notes": ["A learned potential took the relaxation's first steps, and DFT finished it. No distortion of lower symmetry was looked for, except any that an order of spins or orbitals brings, so the crystal may be unstable against one.", "The values with spin–orbit coupling rest on a further run, with no atom moved and the spins started along c. All the others leave it out.", "The hull is built from a list of measured and predicted phases of these elements, in the same method. Most of those were relaxed by a learned potential and then loosely by DFT, which in a few left the potential's cell as it was.", "In our tests the cohesive energies of 22 transition metals missed by 0.4 eV per atom on average, and a compound carries its elements' errors in proportion.", "The states at the Fermi level are averaged over about 0.1 eV.", "A label such as Ti1 counts that element's sites, in the structure's order.", "Our list of phases has no other structure of this formula, so none was compared.", "r²SCAN can give a metal moments that are too large, or that the real one lacks, and can choose the wrong order."], "caution": "Some of these results are doubtful; see the notes after them.", "values": {"formation_energy_eV_per_atom": -0.736, "energy_above_hull_meV_per_atom": 30, "cohesive_energy_eV_per_atom": 4.95, "band_gap_eV": 0.0, "states_at_fermi_level_per_eV_per_atom": 0.2, "unenhanced_sommerfeld_coefficient_mJ_per_K2_per_mol_of_atoms": 0.48, "density_g_per_cm3": 9.82, "volume_Å3_per_atom": 16.84, "magnetic_order": "antiferromagnetic", "kind_of_order_is_decided_in_this_method": false, "net_moment_μB_per_formula_unit": 0.0, "formation_energy_with_spin_orbit_eV_per_atom": -0.732, "band_gap_with_spin_orbit_eV": 0.0, "states_at_fermi_level_with_spin_orbit_per_eV_per_atom": 0.22, "dimensions_of_bonding": 3, "is_polar": true, "nearest_neighbours_Å": {"Pd–Al": 2.51, "Pt–Al": 2.61, "Pd–In": 2.7, "Ti–Pt": 2.75}, "neighbours": {"Ti1": "4 Pt at 2.75 Å, 2 Al at 2.87 Å, 4 In at 3.04 Å, 2 Ti at 3.10 Å and 1 Pd at 3.15 Å", "Ti2": "4 Pt (2 at 2.75 and 2 at 2.89 Å), 1 Pd at 2.79 Å, 4 In (2 at 2.96 and 2 at 3.04 Å), 2 Al at 3.01 Å and 2 Ti at 3.10 Å", "Pd": "2 Al at 2.51 Å, 4 In at 2.70 Å, 3 Ti (2 at 2.79 and 1 at 3.15 Å) and 2 Pd at 3.10 Å", "Pt": "1 Al at 2.61 Å, 6 Ti (4 at 2.75 and 2 at 2.89 Å), 2 In at 2.76 and 2.77 Å and 2 Pt at 3.10 Å", "In": "2 Pd at 2.70 Å, 2 Pt at 2.76 and 2.77 Å, 6 Ti (2 at 2.96 and 4 at 3.04 Å) and 2 In at 3.10 Å [anticuboctahedron]", "Al": "2 Pd at 2.51 Å, 2 Pt at 2.61 Å, 6 Ti (2 at 2.87 and 4 at 3.01 Å) and 2 Al at 3.10 Å [anticuboctahedron]"}, "shortest_distances_of_other_pairs_Å": {"In–Al": 3.71}, "lowest_mixture_of_other_formulas": [{"formula": "TiPtAl", "space_group": "P-62c", "share_of_atoms": 0.333, "formation_energy_eV_per_atom": -0.994, "structure_is_by_analogy": true}, {"formula": "Pd2In3", "space_group": "P-3m1", "share_of_atoms": 0.278, "formation_energy_eV_per_atom": -0.556, "structure_is_from": "the Materials Project"}, {"formula": "Ti5Pt3", "space_group": "P-4m2", "share_of_atoms": 0.267, "formation_energy_eV_per_atom": -0.866, "structure_is_by_analogy": true}, {"formula": "Ti2In5", "space_group": "P4/mbm", "share_of_atoms": 0.078, "formation_energy_eV_per_atom": -0.251, "structure_is_from": "the Materials Project"}, {"formula": "Ti3Pt", "space_group": "Pm-3n", "share_of_atoms": 0.044, "formation_energy_eV_per_atom": -0.694, "structure_is_from": "the Materials Project"}], "energy_above_that_mixture_meV_per_atom": 30}, "structure": {"cell": {"a": 3.102, "b": 12.978, "c": 7.532}, "sites": [["Ti", "2a", 0, 0, 0], ["Ti", "4d", 0, 0.1909, 0.413], ["Pd", "2a", 0, 0, 0.582], ["Pt", "4e", 0.5, 0.1621, 0.1152], ["In", "4e", 0.5, 0.1399, 0.7495], ["Al", "2b", 0.5, 0, 0.3204]], "relaxed_in": "r²SCAN", "before_relaxation": {"source": "a calculated one from the Open Quantum Materials Database", "space_group": "Amm2", "cell": {"a": 3.134, "b": 13.051, "c": 7.54}, "sites": [["Ti", "2a", 0, 0, 0], ["Ti", "4d", 0, 0.1911, 0.408], ["Pd", "2a", 0, 0, 0.5803], ["Pt", "4e", 0.5, 0.1613, 0.1128], ["In", "4e", 0.5, 0.1403, 0.746], ["Al", "2b", 0.5, 0, 0.3196]]}}, "notes_on_the_results": {"notes": ["The formation energy is relative to ω-Ti (lower in r²SCAN than its usual form), fcc Pd (ferromagnetic in r²SCAN, unlike the real metal; the moments lower that metal by about 10 meV per Pd atom), fcc Pt, tetragonal In and fcc Al.", "The magnetic order is undecided, since the lowest states are too close to rank with confidence.", "Its electrons could fill whole bands, but these overlap the next by at least 0.79 eV."]}, "run_times": {"relaxation_and_ground_state": ["The learned potential PET-MAD, first guess at the structure, which DFT may not use (9 atoms): 17 s on 4 vCPUs (AMD EPYC).", "r²SCAN single point, 7 runs (9 atoms): from 14 s (216 k-points, light settings) to 38 s (384 k-points, spin-polarised, light settings) on 4 vCPUs (AMD EPYC), summing to 3.0 min.", "r²SCAN single point, 8 runs (spin-polarised): from 12 s (9 atoms, 216 k-points, light settings) to 34 s (9 atoms, 600 k-points) on 16 vCPUs (AMD EPYC), summing to 3.0 min.", "r²SCAN relaxation, 4 runs (spin-polarised): from 32 s (9 atoms, 600 k-points, 4 steps) to 61 s (9 atoms, 600 k-points, 5 steps) on 16 vCPUs (AMD EPYC), summing to 3.2 min.", "r²SCAN single point, 5 runs (18 atoms, spin-polarised, light settings): from 2.9 min (120 k-points) to 5.0 min (162 k-points) on 16 vCPUs (AMD EPYC), summing to 18 min.", "r²SCAN single point with band energies (18 atoms, 300 k-points, bands at 162 k-points, spin-polarised): 66 s on 16 vCPUs (AMD EPYC).", "r²SCAN single point with density of states (18 atoms, 72 k-points, 576-point k-mesh for the density of states, spin-polarised): 31 s on 16 vCPUs (AMD EPYC).", "r²SCAN+SOC single point with density of states (18 atoms, 72 k-points, 576-point k-mesh for the density of states): 75 s on 16 vCPUs (AMD EPYC).", "Together these used 7.4 vCPU-hours."]}}